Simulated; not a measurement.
{"reaction": "[VOCl₂(OH)(H₂O)₂] + H⁺ + e⁻ ⇌ [VOCl₂(H₂O)₃]", "what": "Reduction of V(V) with 2 × chloride, at a net charge of 0, to V(IV), with a proton for each electron", "ligand": {"name": "chloride", "as_a_neutral_molecule": "HCl", "SMILES_without_its_movable_protons,_and_with_its_donors_numbered": "[Cl-:1]"}, "about": "An equilibrium in water at 25 °C and infinite dilution, of the sort that decides what wet etches, cleans and polishes dissolve and keep in solution. A complex here has one central atom, and is given in its lowest form found, with whatever number of bound waters that has. Ions and ligands are crossed to fill series, so many of these species would really precipitate, polymerise or react further, or form too slowly to be seen, and none of that is considered.", "series": ["Reduction of M(V) with 2 × chloride, at a net charge of 0, to M(IV), with a proton for each electron", "Reduction of V(V) with 2 × L, at a net charge of 0, to V(IV), with a proton for each electron", "Reduction of V(V) with n × chloride, at a net charge of 0, to V(IV), with a proton for each electron", "Reduction of V(V) with 2 × chloride, at a net charge of q, to V(IV), with a proton for each electron"], "method": {"solvent": "There are two models of the water, both inside a continuum. The fuller one gives each solute 12 explicit outer waters, beyond any that are bound to its centre. The other has no outer waters. The continuum has no hydrogen bonds, and hydrates small or highly charged ions too weakly, so without outer waters a reaction that neutralises charge is often too favourable by many powers of ten.", "structures": "The learned potential OrbMol-v2, with a cheap continuum and corrections from DFT, searched the number of bound waters, the donors, the protons' places, the shape and the conformation. The lowest forms were then relaxed in B3LYP-D4 by PySCF, in C-PCM water with SMD's radii, with def2-SVP on H to F, def2-TZVP on heavier atoms (less the main groups' f functions), and diffuse functions on N, chalcogens and halogens. They were ranked by their free energy in ωB97M-V, the main method, less 8 kJ/mol for each bound water, which is our estimate of its gain from outer waters. The lowest was given outer waters, as were any close second and any likely form with one or two more bound waters, which may last only among outer ones. The lowest of those was then taken, by that method and the potential's vibrations, or by DFT's own where those were in doubt. It's used in every method. The model with no outer waters uses the form from which that cluster was begun, which needn't be its own lowest. Except under its clusters, a species is described below as it is with no outer waters.", "outer_waters": "The learned potential searched about 250 arrangements of the outer waters on that form, and B3LYP-D4 relaxed the whole of the likeliest cluster in which the solute keeps its protons and ligands. Its vibrations are from one-sided differences of DFT's forces, less the potential's estimate of their anharmonic error. A solute X has the chemical potential of X(H₂O)₁₂, less that of (H₂O)₁₂ at a twelfth of the liquid's concentration. One minimum so stands for the liquid's many arrangements. Bound waters may come off as it relaxes, which leaves more than 12 outer ones, and those further ones are subtracted at water's own chemical potential. The solute's conformation isn't searched again among the waters, so it may keep an inner hydrogen bond that they would really open. A free ligand, or an ion with only water's ligands, usually has the mean of two or three independent searches. Any CCSD(T) value with outer waters is ωB97M-V's, plus what CCSD(T) changes in the reaction without them, in which each proton is for this counted as H₃O⁺ less H₂O. There is none if a species has another form among the waters.", "free_energies": "All methods share the terms for nuclear motion: a rigid rotor with B3LYP-D4's unscaled harmonic vibrations, from differences of its forces, with Grimme's free-rotor entropy for modes under about 100 cm⁻¹. Small imaginary wavenumbers, which waters' nearly free turns often give, count as real. The terms include the spin's multiplicity and the symmetry number, which for a complex and its clusters is that of its donors on the nearest ideal polyhedron, halved if it's chiral and its ligand isn't. A linear complex has the whole molecule's, if that is larger. Other forms, conformers and orbital degeneracy aren't counted. Solutes are at 1 mol/L, and water is the pure liquid.", "stand_ins": "So it searched again, with a closed-shell element standing in for the centre, for the outer waters of [VOCl₂(OH)(H₂O)₂]. DFT relaxed both results with the real element, and the second was taken if it was clearly lower or a new form.", "energies": "Final energies are single points by PySCF, in the def2-TZVPD basis with density fitting, in SMD's continuum of water at 25 °C, with SMD18's radii for Br and I and at least 2 Å for each metal. Elements past Kr have def2's scalar-relativistic core potentials, and there is no other relativity, no spin–orbit coupling and no counterpoise correction. The second continuum is C-PCM, with 1.2 times the van der Waals radii (1.32 Å for H, and at least 2.4 Å for metals) and no surface tensions. The values in a vacuum are on the same structures. There most ions with two or more negative charges don't bind their last electrons, which only the basis holds in. Open shells are unrestricted. Several fillings of the centre's open shell were tried where its levels lie close.", "water": "With outer waters, a water molecule's chemical potential is the step from (H₂O)₁₂ to (H₂O)₁₃, by the means of about 16 searches of each. Without them, it's that of one molecule in the continuum, at 55.34 mol/L.", "electrons": "The electron is at the standard hydrogen electrode, with H₂ gas at 1 bar calculated in the same method.", "properties": "Charges, spins and Wiberg's bond orders are of ωB97M-V's orbitals in SMD, in intrinsic atomic orbitals that are built on the free atoms' Hartree–Fock orbitals. The frontier levels are that calculation's too, where the lowest empty one is often a diffuse state, and the dipole is about the centre of mass.", "tests": "Of 464 species that were searched again with twice the starts, 13 came out over 14 kJ/mol lower with outer waters, which is 2.5 powers of ten in a constant, and 13 as much higher. The largest fall was 25 kJ/mol. Of 925 searches of outer waters on ions that had several, 1 ended over 25 kJ/mol above their middle one, or the lower of two. Such a stray is left out, but wouldn't be noticed in a complex with a ligand, which nearly always has only one. In 189 reactions with no outer waters, ωB97M-V/def2-QZVPPD was 2.9 kJ/mol from the main method on average (4.2% of their free energies' mean size). In 189 reactions with no outer waters, ωB97M-V by Psi4 was 0.9 kJ/mol from the main method on average (1.3% of their free energies' mean size).", "runs": "The runs below include those on rival forms, whose warnings needn't apply to the forms that are used."}, "results": [{"model": "with 12 outer waters", "equation": "[VOCl₂(OH)(H₂O)₂] + H⁺ + e⁻ ⇌ [VOCl₂(H₂O)₃]", "known_error": "Against 76 potentials that were measured, or follow from measured constants, ωB97M-V's values with 12 outer waters were 0.20 V off on average (34% of their mean size), with a mean error of +0.12. The other methods' average misses were: PBE0-D3(BJ) 0.19, r²SCAN-D4 0.31, CCSD(T) 0.08 (on 12). Between like-charged cases that differ only in the ion or the ligand, the 104 changes were off by 35% of their measured mean size, and 96% of the 83 of 0.2 V or more had the right sign. Within one oxidation state, the 46 changes were off by 14% of their measured mean size, and 100% of the 35 of 0.2 V or more had the right sign. The check of ωB97M-V, whose marks were 0.3 V, 50% and 85%, was passed. For the 4 with this case's charges, the mean error was +0.08. For the 6 with this ligand, the mean error was +0.02, with a standard deviation of 0.19. Too few have this ion to give an error for those.", "scatter": "Independent searches of one solute's outer waters scatter by about 6 kJ/mol, which here is a standard deviation of about 0.08 in the value.", "standard potential against the hydrogen electrode, in V": {"ωB97M-V": 1.53, "PBE0-D3(BJ)": 1.35, "r²SCAN-D4": 0.75}, "agreement": "The 3 methods agree in sign, and span 0.78, or 51% of ωB97M-V's value. They share the structures and the model of the water, whose errors aren't in that spread."}, {"model": "with no outer waters", "equation": "[VOCl₂(OH)(H₂O)₂] + H⁺ + e⁻ ⇌ [VOCl₂(H₂O)₃]", "known_error": "Against 76 potentials that were measured, or follow from measured constants, ωB97M-V's values with no outer waters were 0.47 V off on average (83% of their mean size), with a mean error of +0.43. The other methods' average misses were: PBE0-D3(BJ) 0.36, r²SCAN-D4 0.27, LC-ωPBE-D3(BJ) 0.44, CCSD(T) 0.29 (on 12). Between like-charged cases that differ only in the ion or the ligand, the 104 changes were off by 29% of their measured mean size, and 99% of the 83 of 0.2 V or more had the right sign. Within one oxidation state, the 46 changes were off by 18% of their measured mean size, and 100% of the 35 of 0.2 V or more had the right sign. The check of ωB97M-V, whose marks were 0.3 V, 50% and 85%, was missed. For the 4 with this case's charges, the mean error was +0.25. For the 6 with this ligand, the mean error was +0.51, with a standard deviation of 0.38. Too few have this ion to give an error for those.", "standard potential against the hydrogen electrode, in V": {"ωB97M-V": 1.5, "PBE0-D3(BJ)": 1.3, "r²SCAN-D4": 0.71, "LC-ωPBE-D3(BJ)": 1.53}, "agreement": "The 4 methods agree in sign, and span 0.82, or 55% of ωB97M-V's value. They share the structures and the model of the water, whose errors aren't in that spread.", "in_another_continuum": {"ωB97M-V in C-PCM": 1.48}}], "change_per_unit_of_pH_V": -0.059, "free_energy's_parts_kJ_per_mol, with H₂ as the reductant": {"ωB97M-V energy in a vacuum": -135.5, "ωB97M-V SMD solvation": -34.5, "B3LYP-D4 nuclear motion, with spin and symmetry": 25.3, "total with no outer waters": -144.8, "ωB97M-V change to the model with outer waters": -2.4, "total with 12 outer waters": -147.2}, "species": [{"species": "[VOCl₂(OH)(H₂O)₂]", "spin": "singlet", "coordination_number": 6, "shape": "distorted octahedral", "opposite_each_other": ["Cl and Cl", "H₂O and O", "H₂O and OH"], "bonds_to_the_centre": [{"donor": "Cl", "B3LYP-D4_lengths_Å": [2.31, 2.312], "ωB97M-V_bond_orders": [0.65, 0.65]}, {"donor": "O", "B3LYP-D4_lengths_Å": [1.565], "ωB97M-V_bond_orders": [2.16]}, {"donor": "OH", "B3LYP-D4_lengths_Å": [1.767], "ωB97M-V_bond_orders": [1.11]}, {"donor": "H₂O", "B3LYP-D4_lengths_Å": [2.154, 2.357], "ωB97M-V_bond_orders": [0.27, 0.14]}], "ωB97M-V_charges_e": {"V": 1.31, "Cl, on average": -0.49, "O": -0.35, "H₂O, on average": 0.13, "OH": -0.23}, "most_positive_proton": {"on": "O", "ωB97M-V_charge_e": 0.435, "B3LYP-D4_bond_length_Å": 0.972}, "ωB97M-V_levels_eV": {"highest filled": -10.65, "lowest empty": -1.47}, "ωB97M-V_dipole_D": 10.08, "ωB97M-V_SMD_solvation_energy_kJ_per_mol": -95.0, "B3LYP-D4_zero_point_energy_kJ_per_mol": 180.6, "symmetry_number": 1, "searched": {"relaxations by the learned potential": 264, "constitutions ranked by DFT": 14, "forms that DFT began to relax": 7}, "other_forms": [{"form": "[VOCl₂(OH)]", "spin": "singlet", "shape": "tetrahedral", "donors": {"Cl": 2, "O": 1, "OH": 1}, "free_energy_above_it_with_no_outer_waters_kJ_per_mol": {"ωB97M-V": -2.2, "PBE0-D3(BJ)": -12.3, "r²SCAN-D4": -2.2, "LC-ωPBE-D3(BJ)": -7.2}}, {"form": "[VOCl₂(OH)(H₂O)]", "spin": "singlet", "shape": "square pyramidal", "donors": {"Cl": 2, "OH": 1, "O": 1, "H₂O": 1}, "free_energy_above_it_with_no_outer_waters_kJ_per_mol": {"ωB97M-V": 8.0, "PBE0-D3(BJ)": 2.4, "r²SCAN-D4": 7.7, "LC-ωPBE-D3(BJ)": 4.4}}], "B3LYP-D4_harmonic_wavenumbers_cm⁻¹": "102 109 124 154 167 177 194 195 228 230 266 274 313 329 357 365 462 520 538 667 702 719 1071 1562 1570 3692 3724 3751 3800 3830", "B3LYP-D4_atoms_Å": "V 0.000 0.000 0.000; Cl 0.388 2.175 0.682; Cl -1.270 -1.740 -0.834; O 1.300 -0.223 -0.843; O -1.089 1.051 -1.532; O 0.465 -0.784 1.513; O -1.997 0.386 1.191; H -0.228 -0.757 2.201; H -2.808 -0.006 0.828; H -1.317 1.977 -1.341; H -2.216 1.314 1.378; H -1.904 0.625 -1.849", "its_clusters_with_outer_waters": [{"hydrogen_bonds_given_to_the_outer_waters": 5, "hydrogen_bonds_taken_from_them": 2, "ωB97M-V_charge_on_them_e": 0.33, "B3LYP-D4_bonds_to_the_centre_Å": {"Cl": [2.356, 2.359], "O": [1.577], "OH": [1.738], "H₂O": [2.125, 2.255]}, "ωB97M-V_chemical_potential_less_that_with_no_outer_waters_kJ_per_mol": -8.2}], "the_first_cluster's_B3LYP-D4_atoms_Å": "V 0.000 0.000 0.000; Cl 0.582 2.235 0.467; Cl -0.936 -1.929 -0.983; O 1.469 -0.572 0.038; O 0.133 0.700 -2.002; O -0.557 -0.335 1.612; O -2.071 0.823 -0.344; H -1.485 -0.053 1.928; H -2.531 0.547 -1.174; H -0.236 1.616 -2.129; H -2.215 1.795 -0.297; H -0.303 0.161 -2.716; O -0.989 3.131 -2.485; H -0.332 3.842 -2.509; H -1.578 3.344 -1.718; O -2.712 3.516 -0.399; H -3.677 3.285 -0.416; H -2.484 3.752 0.528; O -1.733 3.808 2.178; H -0.942 3.308 1.898; H -1.393 4.678 2.437; O -2.861 0.388 2.580; H -3.636 0.311 1.968; H -3.086 -0.154 3.351; O -2.735 3.197 -4.649; H -3.572 2.865 -4.254; H -2.105 3.223 -3.892; O -4.987 0.194 0.833; H -4.768 -0.587 0.269; H -5.811 -0.041 1.286; O -1.176 -0.466 -4.064; H -0.944 -1.352 -4.379; H -1.243 0.115 -4.870; O -1.471 1.280 -6.096; H -1.993 1.987 -5.629; H -2.049 0.962 -6.807; O -5.281 2.628 -0.573; H -5.284 2.438 -1.538; H -5.208 1.751 -0.134; O -3.420 0.042 -2.605; H -3.830 -0.753 -2.207; H -2.678 -0.265 -3.180; O -4.197 -1.906 -0.777; H -3.252 -2.105 -0.628; H -4.649 -2.764 -0.778; O -4.960 2.106 -3.314; H -4.454 1.271 -3.128; H -5.721 1.839 -3.851"}, {"species": "[VOCl₂(H₂O)₃]", "spin": "doublet", "spins_tried": ["doublet"], "ωB97M-V_⟨S²⟩": 0.768, "coordination_number": 6, "shape": "distorted octahedral", "opposite_each_other": ["Cl and Cl", "H₂O and H₂O", "H₂O and O"], "bonds_to_the_centre": [{"donor": "Cl", "B3LYP-D4_lengths_Å": [2.364, 2.365], "ωB97M-V_bond_orders": [0.53, 0.52]}, {"donor": "O", "B3LYP-D4_lengths_Å": [1.583], "ωB97M-V_bond_orders": [2.11]}, {"donor": "H₂O", "B3LYP-D4_lengths_Å": [2.078, 2.08, 2.344], "ωB97M-V_bond_orders": [0.32, 0.32, 0.14]}], "ωB97M-V_charges_e": {"V": 1.27, "Cl, on average": -0.62, "H₂O, on average": 0.15, "O": -0.49}, "ωB97M-V_spin_on_the_centre": 1.14, "most_positive_proton": {"on": "O", "ωB97M-V_charge_e": 0.44, "B3LYP-D4_bond_length_Å": 0.973}, "ωB97M-V_levels_eV": {"highest filled": -9.674, "lowest empty": 0.223}, "ωB97M-V_dipole_D": 9.66, "ωB97M-V_SMD_solvation_energy_kJ_per_mol": -129.5, "B3LYP-D4_zero_point_energy_kJ_per_mol": 208.3, "symmetry_number": 2, "searched": {"relaxations by the learned potential": 132, "constitutions ranked by DFT": 11, "forms that DFT began to relax": 6}, "other_forms": [{"form": "[VOCl₂(H₂O)₂]", "spin": "doublet", "shape": "square pyramidal", "donors": {"Cl": 2, "H₂O": 2, "O": 1}, "free_energy_above_it_with_no_outer_waters_kJ_per_mol": {"ωB97M-V": 2.2, "PBE0-D3(BJ)": -3.8, "r²SCAN-D4": 0.6, "LC-ωPBE-D3(BJ)": -1.7}}], "B3LYP-D4_harmonic_wavenumbers_cm⁻¹": "87 90 94 119 132 152 155 171 175 197 214 246 256 266 321 352 363 382 444 454 519 622 660 1032 1559 1567 1572 3724 3725 3750 3798 3798 3832", "B3LYP-D4_atoms_Å": "V 0.000 0.000 0.000; Cl -1.123 1.902 -0.846; Cl 0.422 -2.266 0.527; O 0.740 -0.356 -1.911; O -1.201 0.112 1.692; O -1.928 -1.002 -0.881; O 1.296 0.679 0.603; H -1.991 0.676 1.628; H -2.343 -0.529 -1.620; H -1.494 -0.733 2.076; H -1.829 -1.921 -1.175; H 0.304 0.107 -2.647; H 0.831 -1.285 -2.183", "its_clusters_with_outer_waters": [{"hydrogen_bonds_given_to_the_outer_waters": 6, "hydrogen_bonds_taken_from_them": 4, "ωB97M-V_charge_on_them_e": 0.3, "B3LYP-D4_bonds_to_the_centre_Å": {"Cl": [2.404, 2.423], "O": [1.587], "H₂O": [2.02, 2.076, 2.327]}, "ωB97M-V_chemical_potential_less_that_with_no_outer_waters_kJ_per_mol": -10.7}], "the_first_cluster's_B3LYP-D4_atoms_Å": "V 0.000 0.000 0.000; Cl -0.483 2.354 0.026; Cl 0.023 -2.410 -0.249; O 0.281 0.174 -2.050; O -0.905 -0.239 1.790; O -2.207 -0.097 -0.730; O 1.517 0.125 0.449; H -1.435 0.508 2.208; H -2.307 0.366 -1.589; H -1.409 -1.079 2.012; H -2.725 -0.938 -0.817; H -0.323 0.840 -2.454; H 0.090 -0.660 -2.578; O -3.386 3.698 -0.647; H -2.477 3.337 -0.618; H -3.600 3.763 -1.590; O -2.564 -4.112 0.401; H -2.574 -5.081 0.363; H -1.687 -3.836 0.066; O -4.929 -1.607 3.123; H -5.309 -1.335 2.250; H -5.500 -2.316 3.455; O -0.376 -2.012 -3.419; H -1.359 -1.934 -3.518; H -0.261 -2.625 -2.671; O -2.317 -2.347 2.569; H -2.426 -3.050 1.895; H -3.239 -2.080 2.793; O -3.928 -2.176 -1.007; H -3.588 -2.954 -0.512; H -4.646 -1.780 -0.461; O -3.113 -1.783 -3.632; H -3.472 -1.926 -2.726; H -3.326 -0.860 -3.838; O -4.071 1.353 0.687; H -3.361 0.842 0.225; H -4.071 2.215 0.216; O -1.944 1.465 -3.024; H -2.172 2.400 -2.904; H -2.214 1.246 -3.930; O -2.455 1.577 2.916; H -2.930 1.129 3.655; H -3.110 1.603 2.179; O -3.912 0.263 4.872; H -4.324 -0.424 4.297; H -3.355 -0.231 5.493; O -5.704 -0.796 0.635; H -6.637 -0.649 0.420; H -5.267 0.094 0.607"}], "run_times": ["a search by a learned potential (OrbMol-v2, with a cheap continuum), with single points by B3LYP-D4 in C-PCM water in PySCF, 2 runs (3 to 15 atoms): 18 to 119 s each on 8 vCPUs (AMD EPYC).", "relaxation of the likeliest forms by B3LYP-D4 in C-PCM water, in PySCF, 3 runs (9 to 16 atoms): 68 to 464 s each on 8 vCPUs (AMD EPYC, Intel Xeon).", "a search by a learned potential (OrbMol-v2, with a cheap continuum), with single points and forces by B3LYP-D4 in C-PCM water in PySCF, 2 runs (16 to 18 atoms): 173 to 308 s each on 8 vCPUs (AMD EPYC).", "relaxation of the likeliest forms by B3LYP-D4 in C-PCM water, in PySCF (3 atoms): 17 s on 4 vCPUs (AMD EPYC).", "vibrations by B3LYP-D4 in C-PCM water, in PySCF, 4 runs (2 to 9 atoms): 5 to 219 s each on 4 vCPUs (AMD EPYC, Intel Xeon).", "def2-TZVPD single points in PySCF, in four functionals in SMD water, and in ωB97M-V also in C-PCM and a vacuum, 10 runs (2 to 13 atoms): 5 to 361 s each on 4 vCPUs (AMD EPYC).", "vibrations by B3LYP-D4 in C-PCM water, in PySCF, 3 runs (10 to 13 atoms): 135 to 272 s each on 16 vCPUs (AMD EPYC, Intel Xeon).", "a search for forms with more bound waters by a learned potential (OrbMol-v2, with a cheap continuum), with single points by B3LYP-D4 in C-PCM water in PySCF (15 atoms): 41 s on 8 vCPUs (Intel Xeon).", "a search of outer waters by a learned potential (OrbMol-v2, with a cheap continuum), 3 runs (42 to 49 atoms): 491 to 1,059 s each on 32 vCPUs (AMD EPYC, Intel Xeon).", "relaxation with outer waters by B3LYP-D4 in C-PCM water, in PySCF, 5 runs (42 to 49 atoms): 575 to 1,331 s each on 16 vCPUs (AMD EPYC).", "a search of outer waters by a learned potential (OrbMol-v2, with a cheap continuum), with a closed-shell stand-in for the centre, 2 runs (42 to 48 atoms): 711 to 1,187 s each on 32 vCPUs (AMD EPYC).", "def2-TZVPD single points in PySCF, in three functionals in SMD water, 2 runs (48 to 49 atoms): 1,284 to 1,542 s each on 16 vCPUs (AMD EPYC).", "vibrations with outer waters by B3LYP-D4 in C-PCM water, in PySCF, 5 runs (48 to 49 atoms): 1,612 to 2,150 s each on 32 vCPUs (AMD EPYC, Intel Xeon).", "relaxation by B3LYP-D4 in C-PCM water, in PySCF (2 atoms): 17 s on 4 vCPUs (AMD EPYC)."]}